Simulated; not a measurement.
{"formula": "Li2Ti2(PO4)3", "space_group": "Pbcn", "property": "relaxed structure and formation energy", "method": {"name": "r²SCAN+U (U = 1.4 eV on Ti)", "program": "dft", "known_error": "On oxides and halides with a U in our tests, it missed measured formation enthalpies by 0.03 eV per atom and volumes by 1% on average. Its competing phases and elements may have used any of our builds. Put on one zero, their energies agreed within 0.13 meV per atom in nine of ten, but about one magnetic run in fifty ended in another state."}, "notes": ["A learned potential took the relaxation's first steps, and DFT finished it. No distortion of lower symmetry was looked for, except any that an order of spins or orbitals brings, so the crystal may be unstable against one.", "The hull is built from a list of measured and predicted phases of these elements, in the same method. Most of those were relaxed by a learned potential and then loosely by DFT, which in a few left the potential's cell as it was.", "The energies of the metals with a U, and of O₂, F₂ and Cl₂, each have a shift that is fitted to measured formation enthalpies.", "A label such as P1 counts that element's sites, in the structure's order.", "The formation energy is relative to bcc Li, Ti's fitted energy, black P (measured enthalpies usually start from red P or else from white P, which lies higher) and O₂'s fitted energy.", "Our list of phases has no other structure of this formula, so none was compared.", "In our tests on six oxides and oxyhalides of Ti or V with one d electron, the gap in r²SCAN with a U was 0.1 to 0.7 eV too narrow in three, but about 0.8 too wide in the three whose measured gaps are only 0.1 to 0.2 eV.", "r²SCAN+U can choose the wrong magnetic order, or give one to a crystal that really has none.", "A U can give moments to a compound with one d electron that really has none, as it does the metal SrVO₃, and VO₂, whose ions really pair."], "caution": "Some of these results are doubtful; see the notes after them.", "values": {"formation_energy_eV_per_atom": -2.815, "energy_above_hull_meV_per_atom": 0, "band_gap_eV": 0.1, "gap_is_direct": true, "least_direct_gap_eV": 0.1, "density_g_per_cm3": 2.91, "volume_Å3_per_atom": 11.87, "magnetic_order": "ferromagnetic", "kind_of_order_is_decided_in_this_method": false, "net_moment_μB_per_formula_unit": 1.0, "dimensions_of_bonding": 3, "is_polar": false, "nearest_neighbours_Å": {"P–O": 1.52, "Li–O": 1.91, "Ti–O": 1.92}, "neighbours": {"Li": "4 O (1 at 1.91, 2 at 1.95 and 1 at 1.98 Å) [LiO₄, with angles of 85 to 139°]", "Ti": "6 O at 1.92 to 2.06 Å [TiO₆ octahedron, angles 80 to 97°]", "P1 and P2": "4 O at 1.52 to 1.54 Å", "O1 and O2": "1 P at 1.52 to 1.53 Å and 1 Ti at 1.92 Å (P–O–Ti 156 to 167°)", "O3, O4, O5 and O6": "1 P at 1.53 to 1.54 Å, 1 Li at 1.91 to 1.98 Å and 1 Ti at 1.99 to 2.06 Å"}, "shortest_distances_of_other_pairs_Å": {"Li–Ti": 2.87}, "lowest_mixture_of_other_formulas": [{"formula": "LiTi2(PO4)3", "space_group": "R-3c", "share_of_atoms": 0.474, "formation_energy_eV_per_atom": -2.833, "structure_is_from": "the Materials Project"}, {"formula": "TiPO4", "space_group": "Cmcm", "share_of_atoms": 0.316, "formation_energy_eV_per_atom": -2.883, "structure_is_from": "the Materials Project"}, {"formula": "Li3PO4", "space_group": "Pmn2_1", "share_of_atoms": 0.21, "formation_energy_eV_per_atom": -2.662, "structure_is_from": "the Materials Project"}], "energy_above_that_mixture_meV_per_atom": -3}, "measured": ["Measured at 290 K: a = 12.034 Å, b = 8.579 Å and c = 8.679 Å (Kee et al., Acta Crystallographica E, 2011; COD 2230975). The relaxed volume is 0.7% larger. In the measured cell, the relaxed fractional coordinates put every atom within 0.07 Å of its measured place.", "Measured: volume 11.79 Å³/atom (290 K, diffraction)."], "structure": {"cell": {"a": 12.077, "b": 8.62, "c": 8.664}, "sites": [["Li", "8d", 0.1834, 0.2154, 0.2234], ["Ti", "8d", 0.1124, 0.2533, 0.5378], ["P", "4c", 0, 0.4593, 0.25], ["P", "8d", 0.1465, 0.1048, 0.896], ["O", "8d", 0.0295, 0.1543, 0.9412], ["O", "8d", 0.0658, 0.4423, 0.6364], ["O", "8d", 0.0826, 0.3528, 0.3341], ["O", "8d", 0.1568, 0.0725, 0.3945], ["O", "8d", 0.1758, 0.1665, 0.7339], ["O", "8d", 0.2269, 0.1732, 0.0158]], "relaxed_in": "r²SCAN+U (U = 1.4 eV on Ti)", "before_relaxation": {"source": "a measured one from the Crystallography Open Database", "space_group": "Pbcn", "cell": {"a": 12.034, "b": 8.579, "c": 8.679}, "sites": [["Li", "8d", 0.1812, 0.2139, 0.2191], ["Ti", "8d", 0.1118, 0.253, 0.5379], ["P", "4c", 0, 0.4601, 0.25], ["P", "8d", 0.1475, 0.1047, 0.8944], ["O", "8d", 0.0306, 0.1556, 0.9382], ["O", "8d", 0.0696, 0.4408, 0.6413], ["O", "8d", 0.08, 0.3537, 0.3373], ["O", "8d", 0.1557, 0.0729, 0.396], ["O", "8d", 0.1779, 0.1629, 0.7322], ["O", "8d", 0.2282, 0.1729, 0.013]]}}, "notes_on_the_results": {"notes": ["Through its 4 O, Li shares edges with 2 Ti, and corners with 4 P. Through its 6 O, Ti shares edges with 2 Li, and corners with 6 P. Through its 4 O, P1 shares corners with 2 Li and 4 Ti. Through its 4 O, P2 shares corners with 3 Li and 4 Ti.", "The relaxed crystal is itself among the listed phases, one from the Materials Project, and the Materials Project or the COD lists a sample in its space group.", "The magnetic order is undecided, since the lowest states are too close to rank with confidence.", "Occupations of the d shells' natural orbitals, out of 1 for each spin, with U = 1.4 eV on Ti: Ti, majority 0.58, 0.24, 0.23, 0.14, 0.13 and minority 0.23 × 2, 0.13, 0.12, 0.09.", "The electrons with a U may settle in several states, and this is the lowest that a search found in this cell.", "The band gap is direct, at Γ. Both edges of the gap belong to the majority spin."]}, "run_times": {"relaxation_and_ground_state": ["The learned potential PET-MAD, first guess at the structure, which DFT may not use (76 atoms): 21 s on 4 vCPUs (AMD EPYC).", "r²SCAN+U single point, 45 runs: from 17 s (76 atoms, 24 k-points, light settings) to 4.6 min (152 atoms, 36 k-points, spin-polarised) on 16 vCPUs (AMD EPYC), summing to 61 min.", "r²SCAN+U search for the lowest filling of the orbitals (76 atoms, 4 k-points, spin-polarised, light settings): 6.2 min on 16 vCPUs (AMD EPYC).", "r²SCAN+U search for the lowest filling of the orbitals (76 atoms, 4 k-points, spin-polarised, light settings): 81 s on 4 vCPUs (AMD EPYC).", "r²SCAN+U relaxation (76 atoms, 54 k-points, spin-polarised, 6 steps): 1.8 min on 16 vCPUs (AMD EPYC).", "r²SCAN+U single point with band energies, 2 runs (76 atoms, 72 k-points, spin-polarised): 70 s (bands at 4 k-points) and 3.6 min (bands at 67 k-points) on 16 vCPUs (AMD EPYC).", "Together these used 20 vCPU-hours."]}}